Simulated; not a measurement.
{"step": "Al(N(CH3)2)2* + TiF4* → Al(N(CH3)2)2F* + TiF3*", "face": "γ-TiAl(110)", "about": "Part of a network of reactions for the thermal atomic layer deposition of TiAl on itself. The slab was cut from the crystal at rev-vdW-DF2's lattice (a = 2.808, c = 4.064 Å), and is 8.4 Å thick, with its lowest 57% of atoms held and Al outermost. Its indices are those of the usual four-atom cell, whose a is √2 times that one. In rev-vdW-DF2 it had the lowest surface energy, by only 1 to 3%, of 8 endings of 5 low-index faces that aren't polar, each in its smallest cell, at chemical potentials midway between those of the film's equilibria with its two neighbouring solids. In rev-vdW-DF2's tests of this slab with Cl, CO and an adatom, a finer k-mesh than the energies' moved an energy of adsorption by up to 0.02 eV (1.3%), a wider cell (where the site was the same) by 0.02 eV (1.4%), and more held layers by 0.09 eV (6.0%), where the percentages are of those energies' mean size. The film is taken to be this form of the crystal, though it may grow in another, or be amorphous. The clean slab has no moment in rev-vdW-DF2, but r²SCAN+rVV10 has a magnetic state that is 5 meV an atom lower, which isn't used.", "method": "Plane-wave PAW DFT in our DFT code. rev-vdW-DF2 made the structures and vibrations, from starts that learned potentials proposed, and r²SCAN+rVV10, optB88-vdW and RPBE are single points on those structures. optB88-vdW is close kin to rev-vdW-DF2, so their agreement shows little, and RPBE has no dispersion, so it binds large fragments too weakly. A star marks what is adsorbed. Each fragment is alone in its cell on a clean face, where a film that grows is crowded and rough. Energies are electronic, with no zero-point energy unless they say so. The slab is Al64Ti48, with its lowest 64 atoms held, in a cell of 1.83 nm² by 27.5 Å, with a dipole correction. Its k-mesh is 2×2 shifted for structures and 2×2 shifted for energies, which are extrapolated from a Gaussian smearing of 0.2 eV. Each energy had a search for lower electronic states. rev-vdW-DF2's also tested for a magnet, and the other methods have spin only where it found one. Wavenumbers are with the slab held still, so by the reduced mass the stretch of a bond to one of its atoms is too low, by up to about half where that atom is much the lighter. Reactants and products are each at their lowest found, and apart, from runs that aren't among those timed here. For a metal complex that any cycle doses, a whole silane, H2, O2, O3 and N2O, that is only among the forms in which it lands from the gas. Atoms count as bonded within 1.22 times the sum of their covalent radii plus 0.1 Å, and hollows of different stacking aren't told apart.", "search": "The learned potential PET-MAD began 18 scans and 40 guesses with the bonds half made, and refined the lowest, which it also tried at 24 other places. Another learned potential climbed from 32 copies of the lowest tops. DFT tried 1 of the lowest paths, and a lower one may exist. Moves between sites and conformers are taken to be faster than the step. One calculator jumped between all these structures, which is the likely cause of any warning on its trajectory's energy.", "known_errors": ["Against 15 barriers of small molecules on Ru, Rh, Ir and NiAl, derived from measurements (three are those of functionals that match molecular beams, one of them RPBE), the mean absolute error was 0.41 eV (46% of the mean size) in rev-vdW-DF2, 0.50 (55%) in r²SCAN+rVV10, 0.35 (39%) in optB88-vdW and 0.16 (18%) in RPBE. On average rev-vdW-DF2 put the 7 from the gas 0.56 eV (77%) too low, the 5 splittings on the surface 0.29 eV (31%) too low and the 3 recombinations 0.28 eV (22%) too high. In rev-vdW-DF2, 29 differences between them of over 0.2 eV (0.87 on average) were 58% off, and 86% had the right sign. So rev-vdW-DF2 missed our pass mark (0.2 eV and 25%, with differences under 50% off and 85% right in sign). RPBE met it. Trends between faces are barely tested. No measured case had a halogen, a precursor or a large ligand, or was on Mo or a silicide.", "In all 26 whole reactions that were checked against tabulated enthalpies (of metal halides, carbonyls and RuO₄), all four methods put the way from the gaseous precursor to the film too far uphill, by a mean 1.6 to 1.9 eV a molecule (47% to 57% of the mean size). Their spread doesn't show this error, and how it's shared among the steps is unknown.", "A random 162 steps were searched again on PET-MAD alone, about three times as hard and from another seed. In rev-vdW-DF2 its top was over 0.1 eV lower (about 14% of a typical barrier) in 24, and that much higher in 11. Only 10 of the lower ones were converged saddles that lead to the products, and those were at most 0.5 eV lower.", "As a test of the program alone, VASP made r²SCAN+rVV10 single points on the same structures for 1099 steps of smaller fragments without spin. Its barriers differed from our DFT code's by a mean 0.004 eV (0.6% of their mean size), and by at most 0.03."], "outcome": "The top is a saddle that was converged on DFT's forces, with a negative curvature along its mode. DFT relaxations from its two sides gave the structures before and after it. Those could stop at 0.05 eV/Å, so either may be a shelf and no true minimum.", "top_above_the_reactants_eV": {"rev-vdW-DF2": 0.45, "r²SCAN+rVV10": 0.48, "optB88-vdW": 0.42, "RPBE": 0.59, "range": "0.17 eV, 35% of their mean size (0.06 eV without RPBE)"}, "reaction_energy_eV": {"rev-vdW-DF2": 0.38, "r²SCAN+rVV10": 0.41, "optB88-vdW": 0.36, "RPBE": 0.37, "range": "0.05 eV, 13% of their mean size (0.05 eV without RPBE)", "signs": "agree"}, "rates": {"about": "By transition-state theory, at kT/h over the highest in free energy of the top and the two sides, with no tunnelling, diffusion or count of equivalent paths. Where two fragments meet, a constant is per site, and is to be multiplied by both coverages. The adsorbate's atoms vibrate harmonically on a rigid slab, with imaginary modes and those under 50 cm⁻¹ raised to that, which understates the entropy of what is loosely bound.", "°C": [200, 300, 400], "forward": {"rev-vdW-DF2_zero_point_change_to_the_top_eV": -0.01, "rev-vdW-DF2_prefactor_over_the_top_at_300_°C_per_s": "5.1e+12", "log10_rate_constant_per_s": {"rev-vdW-DF2": [8.0, 8.8, 9.4], "r²SCAN+rVV10": [7.7, 8.6, 9.2], "optB88-vdW": [8.3, 9.1, 9.7], "RPBE": [6.5, 7.6, 8.4], "range": [1.8, 1.5, 1.3], "range_without_RPBE": [0.6, 0.5, 0.5]}}, "backward": {"rev-vdW-DF2_zero_point_change_to_the_top_eV": -0.02, "rev-vdW-DF2_prefactor_over_the_top_at_300_°C_per_s": "4.7e+12", "log10_rate_constant_per_s": {"rev-vdW-DF2": [12.0, 12.2, 12.3], "r²SCAN+rVV10": [12.1, 12.2, 12.3], "optB88-vdW": [12.2, 12.3, 12.4], "RPBE": [10.5, 10.9, 11.2], "range": [1.7, 1.4, 1.2], "range_without_RPBE": [0.2, 0.1, 0.1]}}}, "in_rev-vdW-DF2": {"apart": {"Al(N(CH3)2)2*": "Al to 4 Al and 1 Ti; N to 1 Al (×2)", "TiF4*": "Ti to 4 Al and 1 Ti; F to 1 Al (×4)", "Al(N(CH3)2)2F*": "Al to 4 Al and 1 Ti; N to 1 Al (×2); F to 1 Al", "TiF3*": "Ti to 4 Al and 1 Ti; F to 1 Al (×3)"}, "along_the_path": {"before": {"eV_against_the_top_on_the_structures_mesh": -0.31, "parting_Ti20–F23_Å": 2.0, "forming_Al1–F23_Å": 3.17, "bonded": "Al to 4 Al and 1 Ti; N to 1 Al (×2); Ti to 4 Al and 1 Ti; F to 1 Al (×4)"}, "top": {"eV_against_the_top_on_the_structures_mesh": 0.0, "parting_Ti20–F23_Å": 2.5, "forming_Al1–F23_Å": 2.1, "bonded": "Al to 4 Al and 1 Ti; N to 1 Al (×2); Ti to 4 Al and 1 Ti; F to 1 Al (×4)"}, "after": {"eV_against_the_top_on_the_structures_mesh": -0.05, "parting_Ti20–F23_Å": 3.06, "forming_Al1–F23_Å": 1.86, "bonded": "Al to 4 Al and 1 Ti; N to 1 Al (×2); Ti to 4 Al and 1 Ti; F to 1 Al (×4)"}}, "at_the_top": {"bonds_to_the_slab_Å": {"Al1–Al(s)": [2.61, 2.72, 2.81, 3.17], "Al1–Ti(s)": [2.69], "N6–Al(s)": [2.1], "N15–Al(s)": [2.13], "Ti20–Ti(s)": [2.63], "Ti20–Al(s)": [2.81, 2.83, 2.84, 2.85], "F21–Al(s)": [1.92], "F22–Al(s)": [1.89], "F23–Al(s)": [1.93], "F24–Al(s)": [1.88]}, "own_bonds_Å": {"Al1–N6": 1.96, "C2–N6": 1.48, "N6–C7": 1.48, "Al1–N15": 1.94, "C11–N15": 1.48, "N15–C16": 1.48, "Ti20–F21": 1.98, "Ti20–F22": 1.99, "Al1–F23": 2.1, "Ti20–F23": 2.5, "Ti20–F24": 1.98}, "bader_charge_e": -2.76, "bader_charges_e": {"Al1": 1.31, "C2": 0.3, "N6": -1.49, "C7": 0.29, "C11": 0.3, "N15": -1.5, "C16": 0.29, "Ti20": 1.18, "F21": -0.85, "F22": -0.85, "F23": -0.94, "F24": -0.85}, "work_function_eV": {"clean": 4.27, "with_it": 3.76}, "d_band_centre_of_the_bonded_atoms_when_clean_eV": 1.13, "largest_move_of_a_slab_atom_Å": 0.27, "wavenumbers_cm-1": "133i 85 89 104 119 128 131 139 148 154 169 173 185 197 202 208 220 241 247 258 260 267 275 290 295 314 350 352 365 400 417 429 438 480 503 550 883 889 1018 1019 1076 1077 1092 1093 1134 1136 1203 1205 1384 1385 1410 1412 1415 1421 1435 1435 1440 1443 1451 1455 2880 2891 2895 2902 2935 2947 2953 2954 2967 2975 3010 3051", "structure_Å": "Al1 0.00 0.00 1.38; C2 -2.27 -1.10 3.06; H3 -1.77 -1.04 4.04; H4 -2.09 -2.09 2.62; H5 -3.36 -0.99 3.22; N6 -1.80 -0.03 2.14; C7 -2.24 1.27 2.70; H8 -1.83 1.42 3.71; H9 -3.35 1.31 2.77; H10 -1.92 2.10 2.05; C11 1.48 1.84 3.10; H12 1.02 1.57 4.06; H13 0.87 2.62 2.62; H14 2.48 2.28 3.30; N15 1.62 0.66 2.22; C16 2.45 -0.36 2.90; H17 2.00 -0.66 3.86; H18 2.56 -1.25 2.27; H19 3.46 0.05 3.10; Ti20 -0.02 -4.52 1.39; F21 -1.92 -4.75 1.90; F22 1.85 -4.05 1.86; F23 0.08 -2.06 1.79; F24 0.15 -6.43 1.88; Ti(s) -0.02 0.34 -1.29; Al(s) 0.03 2.82 -0.06; Al(s) -0.02 -2.13 -0.13; Al(s) 2.30 1.16 0.26; Al(s) -2.40 -0.39 0.17; Ti(s) -0.09 -4.57 -1.24; Al(s) 2.32 -3.73 0.06; Al(s) -2.46 -5.32 0.15; Al(s) -0.13 -7.06 0.13"}}, "notes": ["Whatever has over nine atoms other than H is in a wider cell than the rest. Each energy is taken against its own cell's clean slab."], "doubts": ["Some of these results are doubtful; see the notes after them."], "notes_on_the_results": {"doubts": ["TiF3* has a moment, but r²SCAN+rVV10 would make the whole slab a magnet. So that method ran without spin, and its energy includes rev-vdW-DF2's change with spin, of -0.01 eV.", "TiF3* has a moment in RPBE that differs from rev-vdW-DF2's by over 2 μB, so that energy may include the slab's own magnetism."]}, "run_times": ["a search for a fragment's poses with the learned potential PET-MAD (131 atoms): 599 s on 16 vCPUs (AMD EPYC).", "a search for a step's saddles with the learned potential PET-MAD (136 atoms): 1,790 s on 16 vCPUs (AMD EPYC).", "rev-vdW-DF2 search for a saddle and its ends in our DFT code, with the learned potential PET-MAD choosing the steps (136 atoms): 492 s on 16 vCPUs (AMD EPYC).", "rev-vdW-DF2 relaxation of a slab in our DFT code (112 atoms): 58 s on 16 vCPUs (AMD EPYC).", "rev-vdW-DF2 single point on a slab in our DFT code, with a search for lower electronic states, 3 runs (112 to 136 atoms): 32 to 833 s each on 16 vCPUs (AMD EPYC).", "r²SCAN+rVV10 single point on a slab in our DFT code, with a search for lower electronic states, 2 runs (112 to 136 atoms): 96 to 185 s each on 16 vCPUs (AMD EPYC).", "optB88-vdW single point on a slab in our DFT code, with a search for lower electronic states, 2 runs (112 to 136 atoms): 53 to 65 s each on 16 vCPUs (AMD EPYC).", "RPBE single point on a slab in our DFT code, with a search for lower electronic states, 2 runs (112 to 136 atoms): 35 s each on 16 vCPUs (AMD EPYC).", "searches for saddles and their ends with a learned potential, and not DFT (136 atoms): 51 s on one shared H100.", "rev-vdW-DF2 force constants of an adsorbate by finite differences in our DFT code, 4 runs (136 atoms): 716 to 1,107 s each on 16 vCPUs (AMD EPYC)."]}